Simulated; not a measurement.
{"formula": "CsCuGaF6", "space_group": "Imma", "property": "magnetic ground state among collinear orders", "method": {"name": "r²SCAN+U (U = 3 eV on Cu)", "program": "dft", "known_error": "It can choose the wrong order, or give one to a crystal that really has none, and on three antiferromagnets of divalent Cu in our tests, r²SCAN with a U made the strongest coupling 1.3 to 1.9 times the measured one. Its competing phases and elements may have used any of our builds. Put on one zero, their energies agreed within 0.13 meV per atom in nine of ten, but about one magnetic run in fifty ended in another state."}, "notes": ["The moments are spins alone, and a site's is that within a sphere whose radius is about 0.4 of its atom's shortest bond.", "In our tests on five chlorides and bromides, the gap in r²SCAN with a U was up to 1.5 eV too narrow. We have tested no fluoride, whose gap may be several eV too narrow."], "caution": "Some of these results are doubtful; see the notes after them.", "values": {"magnetic_order": "antiferromagnetic", "kind_of_order_is_decided_in_this_method": true, "net_moment_μB_per_formula_unit": 0.0, "site_moments_μB": {"Cu": [0.82, -0.82]}, "list_of_orders": [{"order": "the ground state's order (spins opposed in all of the Cu–Cu pairs at 3.53 Å, all at 6.40 Å and none at 7.39 Å)", "energy_meV_per_magnetic_atom": -17.7}, {"order": "spins opposed in all of the Cu–Cu pairs at 3.53 Å, half at 6.40 Å and all at 7.39 Å", "energy_meV_per_magnetic_atom": -17.7}, {"order": "spins opposed in all of the Cu–Cu pairs at 3.53 Å, none at 6.40 Å and none at 7.39 Å", "energy_meV_per_magnetic_atom": -17.6}, {"order": "spins opposed in half of the Cu–Cu pairs at 3.53 Å, half at 6.40 Å and all at 7.39 Å", "energy_meV_per_magnetic_atom": -8.7}, {"order": "parallel spins", "energy_meV_per_magnetic_atom": 0}]}, "structure": {"cell": {"a": 7.05, "b": 7.393, "c": 10.458}, "sites": [["Cs", "4e", 0, 0.25, 0.6225], ["Cu", "4c", 0.25, 0.25, 0.25], ["Ga", "4a", 0, 0, 0], ["F", "4e", 0, 0.25, 0.317], ["F", "4e", 0, 0.25, 0.9445], ["F", "16j", 0.1897, 0.0447, 0.1208]], "relaxed_in": "r²SCAN+U (U = 3 eV on Cu)", "starting_structure": "a calculated one from the Materials Project"}, "ground_state": {"method": "r²SCAN+U", "program": "dft", "energy_above_hull_meV_per_atom": 0}, "notes_on_the_results": {"notes": ["By their coarse meshes of k-points, the list's energies can be several meV off.", "Spins are opposed in all of the Cu–Cu pairs at 3.53 Å. The spins form alternating (101) layers, 2.9 Å apart.", "This is the lowest state found from nine collinear starts. The list's distances and energies, per Cu, are from rougher runs with fewer k-points, on the structure relaxed from parallel spins. With the full k-points, and relaxed only where that promised a gain, this state lies 17.7 meV per Cu below parallel spins. Relaxing this order promised next to no gain, so its structure is the one to which the parallel start relaxed. The list leaves out further states, from −8.7 up.", "The electrons with a U may settle in several states, and this is the lowest that a search found in this cell."]}}